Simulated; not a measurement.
{"fragment": "SiHCl3", "formula": "SiHCl3", "covered_by": "CH3O*, 6 in the cell, or 3.9 a nm²", "face": "NbSi₂(10-12)", "about": "Part of a network of reactions for the thermal atomic layer deposition of NbSi2 on itself. The slab was cut from the crystal at rev-vdW-DF2's lattice (a = 4.810, c = 6.607 Å), and is 7.6 Å thick, with its lowest 52% of atoms held and Si outermost. In rev-vdW-DF2 it had the lowest surface energy, by only 1 to 3%, of 24 endings of 6 low-index faces that aren't polar, each in its smallest cell, at chemical potentials midway between those of the film's equilibria with its two neighbouring solids. In rev-vdW-DF2's tests of this slab with Cl, CO and an adatom, a finer k-mesh than the energies' moved an energy of adsorption by up to 0.006 eV (0.5%), a wider cell (where the site was the same) by 0.01 eV (1.0%), and more held layers by 0.03 eV (2.5%), where the percentages are of those energies' mean size.", "method": "Plane-wave PAW DFT in our DFT code. rev-vdW-DF2 made the structures and vibrations, from starts that learned potentials proposed, and r²SCAN+rVV10, optB88-vdW and RPBE are single points on those structures. optB88-vdW is close kin to rev-vdW-DF2, so their agreement shows little. RPBE has no dispersion, so it binds large fragments too weakly, to the slab and to each other. A star marks what is adsorbed. Energies are electronic, with no zero-point energy unless they say so. PET-MAD ran with D3 dispersion. The slab is Nb27Si60, with its lowest 45 atoms held, in a cell of 1.53 nm² by 25 Å, with a dipole correction. Its k-mesh is 2×2 shifted for structures and 3×3 shifted for energies, which are extrapolated from a Gaussian smearing of 0.2 eV. Each energy had a search for lower electronic states. rev-vdW-DF2's also tested for a magnet, and the other methods have spin only where it found one. In a bond or a structure the slab's atoms are marked (s) and the layer's (l), and z is from the slab's highest atom under the layer alone. Atoms count as bonded within 1.22 times the sum of their covalent radii plus 0.1 Å, and hollows of different stacking aren't told apart. Wavenumbers are with the slab held still, so by the reduced mass the stretch of a bond to one of its atoms is too low, by up to about half where that atom is much the lighter. The layer is held still too, so the stretch of a heavy atom's bond to one of its light atoms can be several times too low. The layer's copies are spectators, and whatever the equation names is added to them. Every structure has that same count, which stay whole on the slab but are arranged anew, and its energy is taken against the layer alone, as its own search arranged it, which needn't be the lowest way. What is added can squeeze the spectators into the rest of a small cell, which can cost more than on a wide face at this coverage. Only a metal atom that is added, bare or in a complex, may bond to spectators, and not if one of its ligands is their like. Any other bond to one counts as another species, and so as another step. Whether such a layer would form, or last at a process's temperature, isn't tested here.", "the_layer_alone_in_rev-vdW-DF2": {"copies_by_their_bonds": {"O to 1 Nb and 1 Si": 6}}, "known_errors": ["Against 9 binding energies of H, O and small molecules on Ru, Rh and Ir, derived from measurements, the mean absolute error was 0.33 eV (29% of the mean size) in rev-vdW-DF2, 0.49 (43%) in r²SCAN+rVV10, 0.33 (29%) in optB88-vdW and 0.29 (25%) in RPBE. In rev-vdW-DF2, all of them were too strong. RPBE's error is mostly that of NH₃ and two alkanes, which it binds too weakly or not at all. In rev-vdW-DF2, 7 differences between them of over 0.2 eV (0.61 on average) were 25% off, and 100% had the right sign. So rev-vdW-DF2 missed our pass mark (0.2 eV and 25%, with differences under 50% off and 85% right in sign). Trends between faces are barely tested. No measured case had a halogen, a precursor or a large ligand, or was on Mo or a compound.", "That check is of clean faces. Among spectators only two values were checked, water's binding among O on Ru and CO's barrier to burning among O on Rh (with 0.44 of a layer, against the measured 0.5), and the mean absolute error was 0.18 eV (20% of the mean size) in rev-vdW-DF2, 0.33 (37%) in r²SCAN+rVV10, 0.18 (21%) in optB88-vdW and 0.27 (30%) in RPBE. These are too few for a pass.", "A lower arrangement may exist. A fragment that is no step's reactant has seldom had such a start.", "Of 161 random states and tops on covered faces, a search twice as long from another seed found one lower by over 0.1 eV for 29 (18%), by 1.12 eV at most, and only a higher one for 25. It found one for 1 of the 2 that had none.", "In 14 random cases with no spin in the narrower cells, VASP's r²SCAN+rVV10 gave the saddles' heights over their two ends within 0.008 eV of this program's on average (1.0% of their mean size), and 0.04 eV at worst."], "search": "The learned potential PET-MAD relaxed 56 starts, and then 48 changes to the lowest. The starts brought the free molecule down onto the layer or into a hole in it, or took its poses from the clean face, so a lower form may lie behind a barrier. Some were set aside, as it broke up (18 starts). Another learned potential relaxed the lowest again. DFT relaxed 5 of the proposed structures.", "reaction": "SiHCl3(g) → SiHCl3*", "its_energy_eV": {"covered": {"rev-vdW-DF2": -0.54, "r²SCAN+rVV10": -0.54, "optB88-vdW": -0.68, "RPBE": 0.3, "range": "0.98 eV, 190% of their mean size (0.14 eV without RPBE)", "signs": "differ, but only by RPBE's"}}, "in_rev-vdW-DF2": {"bonded": "it lies clear of the slab", "bonds_to_the_slab_Å": "none, and the nearest contact is 3.19 Å", "own_bonds_Å": {"Cl1–Si2": 2.06, "Si2–H3": 1.48, "Si2–Cl4": 2.05, "Si2–Cl5": 2.06}, "bader_charge_e": -0.06, "bader_charges_e": {"Cl1": -0.74, "Si2": 2.77, "H3": -0.61, "Cl4": -0.74, "Cl5": -0.74}, "work_function_eV": {"the_layer_alone": 3.12, "with_it": 3.45}, "wavenumbers_cm-1": "26 30 35 40 43 50 165 168 231 452 544 550 706 732 2216", "to_the_nearest_spectators_Å": ["Cl1–H(l) 2.92", "Cl5–H(l) 3.07", "Cl5–H(l) 3.10"], "structure_Å": "Cl1 0.00 0.00 3.61; Si2 0.14 2.03 3.30; H3 -0.26 2.37 1.93; Cl4 2.07 2.63 3.69; Cl5 -1.09 2.95 4.67; H(l) 2.13 -0.45 1.66; H(l) -3.39 1.89 2.93; H(l) -2.06 5.27 2.86"}, "notes": ["So that value says nothing of the layer's effect, and isn't given."], "doubts": ["Some of these results are doubtful; see the notes after them."], "notes_on_the_results": {"doubts": ["On PET-MAD 18 of 56 starts of SiHCl3* broke up, so it may split where it reaches the slab, as most of those starts put it in a ready hole in the layer. Its state is only the lowest that stayed whole."]}, "run_times": ["a search for a fragment's layers with the learned potential PET-MAD (197 atoms): 9,747 s on 16 vCPUs (AMD EPYC).", "anneals by molecular dynamics, and relaxations with a learned potential, and not DFT (117 atoms): 45 s on one shared H100.", "relaxations with a learned potential, and not DFT, 2 runs (117 to 122 atoms): 1 to 2 s each on one shared H100.", "rev-vdW-DF2 relaxation of a slab in our DFT code, 9 runs (117 to 122 atoms): 162 to 556 s each on 16 vCPUs (AMD EPYC, Intel Xeon).", "rev-vdW-DF2 single point on a slab in our DFT code, with a search for lower electronic states, 3 runs (117 to 122 atoms): 44 to 497 s each on 16 vCPUs (AMD EPYC, Intel Xeon).", "a search for a fragment's poses with the learned potential PET-MAD (92 atoms): 611 s on 16 vCPUs (AMD EPYC).", "a search for a fragment's poses among spectators with the learned potential PET-MAD (122 atoms): 586 s on 16 vCPUs (Intel Xeon).", "r²SCAN+rVV10 single point on a slab in our DFT code, with a search for lower electronic states, 2 runs (117 to 122 atoms): 239 to 283 s each on 16 vCPUs (AMD EPYC, Intel Xeon).", "optB88-vdW single point on a slab in our DFT code, with a search for lower electronic states, 2 runs (117 to 122 atoms): 78 to 86 s each on 16 vCPUs (AMD EPYC).", "RPBE single point on a slab in our DFT code, with a search for lower electronic states, 2 runs (117 to 122 atoms): 61 to 66 s each on 16 vCPUs (AMD EPYC, Intel Xeon).", "rev-vdW-DF2 force constants of an adsorbate by finite differences in our DFT code (122 atoms): 1,103 s on 16 vCPUs (Intel Xeon)."]}